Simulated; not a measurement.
{"formula": "PdS2", "space_group": "Pbca", "property": "a U for most anions' p and metals' d shells, and the gap", "method": {"name": "ACBN0, starting from the crystal as relaxed in r²SCAN+rVV10", "program": "Octopus 16.4; Quantum ESPRESSO 7.5", "run_in": "PBEsol+U by ACBN0", "as_run": ["Octopus calculated a U, less its J, for each shell below, from its own orbitals and occupations by ACBN0, self-consistently in PBEsol, without spin or spin–orbit coupling and with no atom moved."], "by_quantity": ["band gap: PBEsol with ACBN0's U's"], "in_general": "ACBN0 gives most anions' p shells and most metals' filled or filling d shells a U, from their Hartree–Fock energy, self-consistently in PBEsol without spin–orbit coupling. Its orbitals aren't orthogonalised, which can change gaps by 1 eV. A magnet starts from its ground state's order, and its orbitals' states aren't searched. On 67 crystals, four magnetic, our tests missed measured gaps by 0.5 eV on average, and by up to 2.4. Octopus calculates the U's and the bands, and Quantum ESPRESSO checks the gap with the same U's. Our own scripts read the gaps from them."}, "notes": ["Octopus calculated a U, less its J, for each shell below, from its own orbitals and occupations by ACBN0, self-consistently in PBEsol, without spin or spin–orbit coupling and with no atom moved.", "Hubbard U: Pd 4d 3.77 and S 3p 2.67 eV. No other shell gets one. A state counts towards a U by its share on that shell, so the U is smaller, often by half, where the shell's band mixes with another.", "The band edges were sought on the k-mesh, and at the ground state's own edges and nearest valleys."], "caution": "Some of these results are doubtful; see the notes after them.", "values": {"band_gap_by_ACBN0_in_eV": 0, "mean_U_of_the_most_electronegative_anion's_p_shell_by_ACBN0_in_eV": null}, "structure": {"cell": {"a": 5.479, "b": 5.562, "c": 7.512}, "sites": [["Pd", "4a", 0, 0, 0], ["S", "8c", 0.1049, 0.1104, 0.4175]], "relaxed_in": "r²SCAN+rVV10", "starting_structure": "a measured one from the Crystallography Open Database"}, "notes_on_the_results": {"notes": ["Warning: the run was set up for an insulator, so the U's of this metallic state are not settled.", "Band gap: those U's give none (Quantum ESPRESSO, which checks it, gives none). In plain PBEsol, on the same structure, there is no gap."], "on_the_method": {"caveats": ["Warning: the run was set up for an insulator, so the U's of this metallic state are not settled."]}}, "run_times": {"this_calculation": ["Octopus, PBEsol ACBN0 self-consistent DFT+U ground state with a second run without U (12 atoms, 32 k-points, 32×34×44 real-space grid): 12 min on 16 vCPUs (AMD EPYC)."]}}